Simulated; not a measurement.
{"formula": "Y4FeGa12", "space_group": "Im-3m", "property": "magnetic moments under pressure", "method": {"name": "r²SCAN, from cells of slightly less and more volume with the shape and atoms relaxed, at 0 K", "program": "dft", "known_error": "In our tests of r²SCAN on three strongly magnetic metals, the net moment's fall with pressure was within 12% of the measured one in two of them, but three times too small in YFe₂, and in 29 crystals whose d ln m/d ln V was 1 or more, another meta-GGA found no magnetic order in half, and typically differed by a factor of two in the rest."}, "notes": ["The remaining notes are on the crystal's structure and ground state.", "r²SCAN puts the magnetic metals Cr, Fe and Co too low in energy beside many of their compounds, so one that has been made can seem unstable, most of all where that element is among its competing phases.", "r²SCAN can give a metal moments that are too large, or that the real one lacks, and can choose the wrong order."], "structure": {"cell": {"a": 8.553}, "sites": [["Y", "8c", 0.25, 0.25, 0.25], ["Fe", "2a", 0, 0, 0], ["Ga", "12d", 0.25, 0, 0.5], ["Ga", "12e", 0.2898, 0, 0]], "relaxed_in": "r²SCAN", "starting_structure": "a measured one from the Crystallography Open Database"}, "values": {"log_moment_slope_with_log_volume": 1.16, "hydrostatic_bulk_modulus_GPa": 82.4}, "ground_state": {"method": "r²SCAN", "program": "dft", "energy_above_hull_meV_per_atom": 21, "magnetic_order": "ferromagnetic"}, "notes_on_the_results": {"notes": ["With 2% less and more volume (steps of 0.02 in ln V), and the shape and atoms relaxed, in the same magnetic order, the pressure changes by +1.72 and −1.57 GPa, which is a bulk modulus of 82.4 GPa.", "The integral of the spin density's size, which is 0.20 μB per atom, changes by −2.35% when squeezed and by +2.27% when stretched, so d ln m/d ln V is 1.16. The net moment changes by −0.019 and +0.023 μB per formula unit."]}, "run_times": {"this_property": ["r²SCAN relaxation in a fixed cell, 3 runs (17 atoms, 7×7×7 k-mesh, spin-polarised, 3 steps): 24 to 25 s each on 16 vCPUs (AMD EPYC), summing to 74 s."]}}